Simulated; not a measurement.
{"series": "A free film of a compound in the phase monoclinic (P2₁/c) with (010) faces, 6 layers of cations thick, at its crystal's own lattice, with 1 × (H2O taken up) on each face of the cell", "what_changes": "the compound", "about": "These values are gathered from the members' own records, and the series may have further members that aren't given here. A pair of members is compared in the methods that have both. The methods disagree on it if two put it in opposite orders, each by more than any stated margin, and it's otherwise too close to tell if one is within that margin. Signs are counted likewise. A percentage is null where the mean size is within the margin. Agreement between methods doesn't show that they're right.", "quantities": [{"quantity": "the mean surface energy of its two faces, against free H2O at 0 K, in J/m²", "methods_and_checks": ["Single points, in VASP unless another code is named, on r²SCAN+rVV10 structures that the learned potential PET-MAD searched, at 0 K with static nuclei. One-shot HSE06 is HSE06's energy and levels on r²SCAN+rVV10's orbitals, without self-consistency. r²SCAN+rVV10's adsorption energies of water, with no vibrations, against 10 heats measured on oxides' powders: 39% off on average (our mark is 25%), and 10 are too large in size; the changes between them are 59% off (mark 50%), and 26 of 33 go the right way. This missed our marks. r²SCAN+rVV10's adsorption energies of water and ammonia, with no vibrations, against 6 from thermal desorption off single faces of TiO2 and MgO: 24% off on average (our mark is 25%), and 5 are too large in size; the changes between them are 40% off (mark 50%), and 6 of 6 go the right way. This met our marks. r²SCAN+rVV10's surface energies with water, against 7 measured on powders: 62% off on average (our mark is 25%), and 0 are too large in size; the changes between them are 92% off (mark 50%), and 13 of 17 go the right way. This missed our marks. A search with twice the effort, from another seed, found a lower form, by over 0.02 J/m², in 3 of 34 films with an ending or moved ions that keep their phase. The largest gain was 0.09 J/m², or 8% of their mean surface energy. The records give the forms so found, but a film with no such start may have missed as much."], "members": [{"member": "HfO2", "r²SCAN+rVV10": 0.833, "r²SCAN": 0.685, "PBEsol": 0.623, "LDA": 0.597, "one-shot HSE06": 0.669, "HSE06": 0.665}, {"member": "ZrO2", "r²SCAN+rVV10": 0.756, "r²SCAN": 0.622, "PBEsol": 0.576, "LDA": 0.556, "one-shot HSE06": 0.622, "HSE06": 0.618}, {"member": "Hf0.5Zr0.5O2", "r²SCAN+rVV10": 0.79, "r²SCAN": 0.649, "PBEsol": 0.597, "LDA": 0.574, "one-shot HSE06": 0.642, "HSE06": 0.638}], "agreement": {"margin": 0.02, "all methods": {"on_each_member's_sign": {"agree": 3, "disagree": 0}, "on_each_pair's_order": {"agree": 2, "disagree": 0, "too_close_to_tell": 1}}, "r²SCAN against r²SCAN+rVV10": {"on_each_member's_sign": {"agree": 3, "disagree": 0}, "on_each_pair's_order": {"agree": 3, "disagree": 0}, "mean_difference": -0.141, "mean_absolute_difference_as_percent_of_the_mean_size": 17.8, "mean_absolute_difference_in_changes_between_members_as_percent_of_their_mean_size": 18.2}, "PBEsol against r²SCAN+rVV10": {"on_each_member's_sign": {"agree": 3, "disagree": 0}, "on_each_pair's_order": {"agree": 3, "disagree": 0}, "mean_difference": -0.194, "mean_absolute_difference_as_percent_of_the_mean_size": 24.5, "mean_absolute_difference_in_changes_between_members_as_percent_of_their_mean_size": 39.0}, "LDA against r²SCAN+rVV10": {"on_each_member's_sign": {"agree": 3, "disagree": 0}, "on_each_pair's_order": {"agree": 2, "disagree": 0, "too_close_to_tell": 1}, "mean_difference": -0.217, "mean_absolute_difference_as_percent_of_the_mean_size": 27.4, "mean_absolute_difference_in_changes_between_members_as_percent_of_their_mean_size": 46.8}, "one-shot HSE06 against r²SCAN+rVV10": {"on_each_member's_sign": {"agree": 3, "disagree": 0}, "on_each_pair's_order": {"agree": 2, "disagree": 0, "too_close_to_tell": 1}, "mean_difference": -0.149, "mean_absolute_difference_as_percent_of_the_mean_size": 18.7, "mean_absolute_difference_in_changes_between_members_as_percent_of_their_mean_size": 39.0}, "HSE06 against r²SCAN+rVV10": {"on_each_member's_sign": {"agree": 3, "disagree": 0}, "on_each_pair's_order": {"agree": 2, "disagree": 0, "too_close_to_tell": 1}, "mean_difference": -0.153, "mean_absolute_difference_as_percent_of_the_mean_size": 19.3, "mean_absolute_difference_in_changes_between_members_as_percent_of_their_mean_size": 39.0}}}, {"quantity": "the film's energy over the compound's usual crystal, against free H2O at 0 K, in meV per cation", "methods_and_checks": ["Single points, in VASP unless another code is named, on r²SCAN+rVV10 structures that the learned potential PET-MAD searched, at 0 K with static nuclei. One-shot HSE06 is HSE06's energy and levels on r²SCAN+rVV10's orbitals, without self-consistency. r²SCAN+rVV10's adsorption energies of water, with no vibrations, against 10 heats measured on oxides' powders: 39% off on average (our mark is 25%), and 10 are too large in size; the changes between them are 59% off (mark 50%), and 26 of 33 go the right way. This missed our marks. r²SCAN+rVV10's adsorption energies of water and ammonia, with no vibrations, against 6 from thermal desorption off single faces of TiO2 and MgO: 24% off on average (our mark is 25%), and 5 are too large in size; the changes between them are 40% off (mark 50%), and 6 of 6 go the right way. This met our marks. r²SCAN+rVV10's surface energies with water, against 7 measured on powders: 62% off on average (our mark is 25%), and 0 are too large in size; the changes between them are 92% off (mark 50%), and 13 of 17 go the right way. This missed our marks. A search with twice the effort, from another seed, found a lower form, by over 0.02 J/m², in 3 of 34 films with an ending or moved ions that keep their phase. The largest gain was 0.09 J/m², or 8% of their mean surface energy. The records give the forms so found, but a film with no such start may have missed as much."], "members": [{"member": "HfO2", "r²SCAN+rVV10": 228.4, "r²SCAN": 187.8, "PBEsol": 170.7, "LDA": 163.7, "one-shot HSE06": 183.5, "HSE06": 182.3}, {"member": "ZrO2", "r²SCAN+rVV10": 210.8, "r²SCAN": 173.4, "PBEsol": 160.5, "LDA": 154.9, "one-shot HSE06": 173.3, "HSE06": 172.3}, {"member": "Hf0.5Zr0.5O2", "r²SCAN+rVV10": 218.3, "r²SCAN": 179.4, "PBEsol": 164.8, "LDA": 158.5, "one-shot HSE06": 177.4, "HSE06": 176.3}], "agreement": {"margin": 3.0, "all methods": {"on_each_member's_sign": {"agree": 3, "disagree": 0}, "on_each_pair's_order": {"agree": 3, "disagree": 0}}, "r²SCAN against r²SCAN+rVV10": {"on_each_member's_sign": {"agree": 3, "disagree": 0}, "on_each_pair's_order": {"agree": 3, "disagree": 0}, "mean_difference": -39.0, "mean_absolute_difference_as_percent_of_the_mean_size": 17.8, "mean_absolute_difference_in_changes_between_members_as_percent_of_their_mean_size": 18.2}, "PBEsol against r²SCAN+rVV10": {"on_each_member's_sign": {"agree": 3, "disagree": 0}, "on_each_pair's_order": {"agree": 3, "disagree": 0}, "mean_difference": -53.8, "mean_absolute_difference_as_percent_of_the_mean_size": 24.6, "mean_absolute_difference_in_changes_between_members_as_percent_of_their_mean_size": 42.0}, "LDA against r²SCAN+rVV10": {"on_each_member's_sign": {"agree": 3, "disagree": 0}, "on_each_pair's_order": {"agree": 3, "disagree": 0}, "mean_difference": -60.1, "mean_absolute_difference_as_percent_of_the_mean_size": 27.4, "mean_absolute_difference_in_changes_between_members_as_percent_of_their_mean_size": 50.0}, "one-shot HSE06 against r²SCAN+rVV10": {"on_each_member's_sign": {"agree": 3, "disagree": 0}, "on_each_pair's_order": {"agree": 3, "disagree": 0}, "mean_difference": -41.1, "mean_absolute_difference_as_percent_of_the_mean_size": 18.8, "mean_absolute_difference_in_changes_between_members_as_percent_of_their_mean_size": 42.0}, "HSE06 against r²SCAN+rVV10": {"on_each_member's_sign": {"agree": 3, "disagree": 0}, "on_each_pair's_order": {"agree": 3, "disagree": 0}, "mean_difference": -42.2, "mean_absolute_difference_as_percent_of_the_mean_size": 19.3, "mean_absolute_difference_in_changes_between_members_as_percent_of_their_mean_size": 43.2}}}, {"quantity": "the film's gap, in eV", "methods_and_checks": ["Single points, in VASP unless another code is named, on r²SCAN+rVV10 structures that the learned potential PET-MAD searched, at 0 K with static nuclei. One-shot HSE06 is HSE06's energy and levels on r²SCAN+rVV10's orbitals, without self-consistency. The crystals' ionisation energies in HSE06, one-shot or self-consistent, against 9 from photoemission on oxides and GaN: 7% off on average (our mark is 10%), and 3 are too large in size; the changes between them are 71% off (mark 50%), and 24 of 27 go the right way. This missed our marks. A search with twice the effort, from another seed, found a lower form, by over 0.02 J/m², in 3 of 34 films with an ending or moved ions that keep their phase. The largest gain was 0.09 J/m², or 8% of their mean surface energy. The records give the forms so found, but a film with no such start may have missed as much. With hydrogen on the faces, the levels depend on which of several nearly tied arrangements is lowest. In 33 of our first 94 watered films with several forms, those within 0.1 eV of each other differed by over 0.5 eV in the vacuum's step, and by up to 1.9 eV, or 30% of an ionisation energy. One-shot gaps are wider than self-consistent ones by 10% in TiO2, 32% in CeO2, and within 5% of them in our other compounds that had both."], "members": [{"member": "HfO2", "r²SCAN+rVV10": 4.74, "one-shot HSE06": 5.97, "HSE06": 5.87}, {"member": "ZrO2", "r²SCAN+rVV10": 4.34, "one-shot HSE06": 5.54, "HSE06": 5.44}, {"member": "Hf0.5Zr0.5O2", "r²SCAN+rVV10": 4.44, "one-shot HSE06": 5.65, "HSE06": 5.54}], "agreement": {"margin": 0.05, "all methods": {"on_each_member's_sign": {"agree": 3, "disagree": 0}, "on_each_pair's_order": {"agree": 3, "disagree": 0}}, "one-shot HSE06 against r²SCAN+rVV10": {"on_each_member's_sign": {"agree": 3, "disagree": 0}, "on_each_pair's_order": {"agree": 3, "disagree": 0}, "mean_difference": 1.21, "mean_absolute_difference_as_percent_of_the_mean_size": 26.9, "mean_absolute_difference_in_changes_between_members_as_percent_of_their_mean_size": 7.5}, "HSE06 against r²SCAN+rVV10": {"on_each_member's_sign": {"agree": 3, "disagree": 0}, "on_each_pair's_order": {"agree": 3, "disagree": 0}, "mean_difference": 1.11, "mean_absolute_difference_as_percent_of_the_mean_size": 24.6, "mean_absolute_difference_in_changes_between_members_as_percent_of_their_mean_size": 7.5}}}, {"quantity": "the crystal's ionisation energy through the film's faces, as their mean, in eV", "methods_and_checks": ["Single points, in VASP unless another code is named, on r²SCAN+rVV10 structures that the learned potential PET-MAD searched, at 0 K with static nuclei. One-shot HSE06 is HSE06's energy and levels on r²SCAN+rVV10's orbitals, without self-consistency. The crystals' ionisation energies in HSE06, one-shot or self-consistent, against 9 from photoemission on oxides and GaN: 7% off on average (our mark is 10%), and 3 are too large in size; the changes between them are 71% off (mark 50%), and 24 of 27 go the right way. This missed our marks. A search with twice the effort, from another seed, found a lower form, by over 0.02 J/m², in 3 of 34 films with an ending or moved ions that keep their phase. The largest gain was 0.09 J/m², or 8% of their mean surface energy. The records give the forms so found, but a film with no such start may have missed as much. With hydrogen on the faces, the levels depend on which of several nearly tied arrangements is lowest. In 33 of our first 94 watered films with several forms, those within 0.1 eV of each other differed by over 0.5 eV in the vacuum's step, and by up to 1.9 eV, or 30% of an ionisation energy. One-shot gaps are wider than self-consistent ones by 10% in TiO2, 32% in CeO2, and within 5% of them in our other compounds that had both."], "members": [{"member": "HfO2", "r²SCAN+rVV10": 6.97, "one-shot HSE06": 7.7, "HSE06": 7.7}, {"member": "ZrO2", "r²SCAN+rVV10": 6.97, "one-shot HSE06": 7.7, "HSE06": 7.7}, {"member": "Hf0.5Zr0.5O2", "r²SCAN+rVV10": 6.98, "one-shot HSE06": 7.71, "HSE06": 7.71}], "agreement": {"margin": 0.05, "all methods": {"on_each_member's_sign": {"agree": 3, "disagree": 0}, "on_each_pair's_order": {"agree": 0, "disagree": 0, "too_close_to_tell": 3}}, "one-shot HSE06 against r²SCAN+rVV10": {"on_each_member's_sign": {"agree": 3, "disagree": 0}, "on_each_pair's_order": {"agree": 0, "disagree": 0, "too_close_to_tell": 3}, "mean_difference": 0.73, "mean_absolute_difference_as_percent_of_the_mean_size": 10.5, "mean_absolute_difference_in_changes_between_members_as_percent_of_their_mean_size": null}, "HSE06 against r²SCAN+rVV10": {"on_each_member's_sign": {"agree": 3, "disagree": 0}, "on_each_pair's_order": {"agree": 0, "disagree": 0, "too_close_to_tell": 3}, "mean_difference": 0.73, "mean_absolute_difference_as_percent_of_the_mean_size": 10.5, "mean_absolute_difference_in_changes_between_members_as_percent_of_their_mean_size": null}}}, {"quantity": "the energy of the change from the bare film, against free H2O at 0 K, in eV for each (H2O taken up)", "methods_and_checks": ["Single points, in VASP unless another code is named, on r²SCAN+rVV10 structures that the learned potential PET-MAD searched, at 0 K with static nuclei. One-shot HSE06 is HSE06's energy and levels on r²SCAN+rVV10's orbitals, without self-consistency. r²SCAN+rVV10's adsorption energies of water, with no vibrations, against 10 heats measured on oxides' powders: 39% off on average (our mark is 25%), and 10 are too large in size; the changes between them are 59% off (mark 50%), and 26 of 33 go the right way. This missed our marks. r²SCAN+rVV10's adsorption energies of water and ammonia, with no vibrations, against 6 from thermal desorption off single faces of TiO2 and MgO: 24% off on average (our mark is 25%), and 5 are too large in size; the changes between them are 40% off (mark 50%), and 6 of 6 go the right way. This met our marks. r²SCAN+rVV10's surface energies with water, against 7 measured on powders: 62% off on average (our mark is 25%), and 0 are too large in size; the changes between them are 92% off (mark 50%), and 13 of 17 go the right way. This missed our marks. A search with twice the effort, from another seed, found a lower form, by over 0.02 J/m², in 3 of 34 films with an ending or moved ions that keep their phase. The largest gain was 0.09 J/m², or 8% of their mean surface energy. The records give the forms so found, but a film with no such start may have missed as much."], "members": [{"member": "HfO2", "r²SCAN+rVV10": -1.583, "r²SCAN": -1.444, "PBEsol": -1.407, "LDA": -1.867, "one-shot HSE06": -1.255, "HSE06": -1.26}, {"member": "ZrO2", "r²SCAN+rVV10": -1.415, "r²SCAN": -1.281, "PBEsol": -1.263, "LDA": -1.714, "one-shot HSE06": -1.127, "HSE06": -1.135}, {"member": "Hf0.5Zr0.5O2", "r²SCAN+rVV10": -1.488, "r²SCAN": -1.352, "PBEsol": -1.325, "LDA": -1.78, "one-shot HSE06": -1.183, "HSE06": -1.189}], "agreement": {"margin": 0.03, "all methods": {"on_each_member's_sign": {"agree": 3, "disagree": 0}, "on_each_pair's_order": {"agree": 3, "disagree": 0}}, "r²SCAN against r²SCAN+rVV10": {"on_each_member's_sign": {"agree": 3, "disagree": 0}, "on_each_pair's_order": {"agree": 3, "disagree": 0}, "mean_difference": 0.136, "mean_absolute_difference_as_percent_of_the_mean_size": 9.1, "mean_absolute_difference_in_changes_between_members_as_percent_of_their_mean_size": 3.0}, "PBEsol against r²SCAN+rVV10": {"on_each_member's_sign": {"agree": 3, "disagree": 0}, "on_each_pair's_order": {"agree": 3, "disagree": 0}, "mean_difference": 0.164, "mean_absolute_difference_as_percent_of_the_mean_size": 10.9, "mean_absolute_difference_in_changes_between_members_as_percent_of_their_mean_size": 14.3}, "LDA against r²SCAN+rVV10": {"on_each_member's_sign": {"agree": 3, "disagree": 0}, "on_each_pair's_order": {"agree": 3, "disagree": 0}, "mean_difference": -0.292, "mean_absolute_difference_as_percent_of_the_mean_size": 19.5, "mean_absolute_difference_in_changes_between_members_as_percent_of_their_mean_size": 8.9}, "one-shot HSE06 against r²SCAN+rVV10": {"on_each_member's_sign": {"agree": 3, "disagree": 0}, "on_each_pair's_order": {"agree": 3, "disagree": 0}, "mean_difference": 0.307, "mean_absolute_difference_as_percent_of_the_mean_size": 20.5, "mean_absolute_difference_in_changes_between_members_as_percent_of_their_mean_size": 23.8}, "HSE06 against r²SCAN+rVV10": {"on_each_member's_sign": {"agree": 3, "disagree": 0}, "on_each_pair's_order": {"agree": 3, "disagree": 0}, "mean_difference": 0.301, "mean_absolute_difference_as_percent_of_the_mean_size": 20.1, "mean_absolute_difference_in_changes_between_members_as_percent_of_their_mean_size": 25.6}}}, {"quantity": "the mean surface stress, in N/m", "methods_and_checks": ["Single points, in VASP unless another code is named, on r²SCAN+rVV10 structures that the learned potential PET-MAD searched, at 0 K with static nuclei. One-shot HSE06 is HSE06's energy and levels on r²SCAN+rVV10's orbitals, without self-consistency. It hasn't been checked against measurements. A search with twice the effort, from another seed, found a lower form, by over 0.02 J/m², in 3 of 34 films with an ending or moved ions that keep their phase. The largest gain was 0.09 J/m², or 8% of their mean surface energy. The records give the forms so found, but a film with no such start may have missed as much."], "members": [{"member": "HfO2", "r²SCAN+rVV10": 0.88}, {"member": "ZrO2", "r²SCAN+rVV10": 0.86}, {"member": "Hf0.5Zr0.5O2", "r²SCAN+rVV10": 0.85}]}]}